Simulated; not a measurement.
{"formula": "K2B2Se3O10", "space_group": "Pnma", "property": "relaxed structure and formation energy", "method": {"name": "r²SCAN", "program": "dft", "known_error": "On oxides and halides in our tests, it missed measured formation enthalpies by 0.07 eV per atom and volumes by 1% on average. Its competing phases and elements may have used any of our builds. Put on one zero, their energies agreed within 0.13 meV per atom in nine of ten, but about one magnetic run in fifty ended in another state."}, "notes": ["A learned potential took the relaxation's first steps, and DFT finished it. No distortion of lower symmetry was looked for, except any that an order of spins or orbitals brings, so the crystal may be unstable against one.", "The hull is built from a list of measured and predicted phases of these elements, in the same method. Most of those were relaxed by a learned potential and then loosely by DFT, which in a few left the potential's cell as it was.", "A label such as Se1 counts that element's sites, in the structure's order.", "Our list of phases has no other structure of this formula, so none was compared.", "The gap in r²SCAN is typically 20 to 30% too narrow, by our tests."], "values": {"formation_energy_eV_per_atom": -1.632, "energy_above_hull_meV_per_atom": 0, "cohesive_energy_eV_per_atom": 4.58, "band_gap_eV": 4.62, "gap_is_direct": true, "least_direct_gap_eV": 4.62, "density_g_per_cm3": 3.1, "volume_Å3_per_atom": 15.64, "magnetic_order": "none", "dimensions_of_bonding": 3, "is_polar": false, "nearest_neighbours_Å": {"B–O": 1.42, "Se–O": 1.64, "K–O": 2.67}, "neighbours": {"K": "9 O at 2.67 to 3.35 Å [1 more O at 3.66 Å]", "B": "4 O (1 at 1.42, 2 at 1.49 and 1 at 1.50 Å)", "Se1 and Se2": "3 O at 1.64 to 1.76 Å [SeO₃ trigonal pyramid]", "O1": "1 Se at 1.64 Å and 2 K at 3.27 Å", "O2": "2 B at 1.42 Å (130° apart)", "O3 and O4": "1 B at 1.49 to 1.50 Å, 1 Se at 1.75 to 1.76 Å (B–O–Se 120 to 121°) and 1 K at 2.67 to 2.77 Å", "O5": "1 B at 1.49 Å, 1 Se at 1.76 Å (B–O–Se 122°) and 2 K at 2.78 and 3.28 Å", "O6": "1 Se at 1.64 Å and 3 K (1 at 2.73, 1 at 2.78 and 1 at 3.03 Å)"}, "shortest_distances_of_other_pairs_Å": {"K–B": 3.62, "K–Se": 3.69}, "lowest_mixture_of_other_formulas": [{"formula": "KB3SeO7", "space_group": "P2_1/c", "share_of_atoms": 0.471, "formation_energy_eV_per_atom": -2.139, "structure_is_from": "the Materials Project"}, {"formula": "K2Se2O5", "space_group": "Pbca", "share_of_atoms": 0.353, "formation_energy_eV_per_atom": -1.367, "structure_is_from": "the Materials Project"}, {"formula": "SeO2", "space_group": "P4_2/mbc", "share_of_atoms": 0.176, "formation_energy_eV_per_atom": -0.705, "structure_is_from": "the Materials Project"}], "energy_above_that_mixture_meV_per_atom": -19}, "structure": {"cell": {"a": 14.445, "b": 15.657, "c": 4.702}, "sites": [["K", "8d", 0.1365, 0.0514, 0.2384], ["B", "8d", 0.012, 0.6678, 0.2759], ["Se", "4c", 0.1637, 0.25, 0.7467], ["Se", "8d", 0.1153, 0.6385, 0.7767], ["O", "4c", 0.1821, 0.25, 0.4031], ["O", "4c", 0.4469, 0.25, 0.7527], ["O", "8d", 0.0155, 0.6293, 0.5657], ["O", "8d", 0.0609, 0.6047, 0.0898], ["O", "8d", 0.0879, 0.164, 0.8064], ["O", "8d", 0.1748, 0.5518, 0.7061]], "relaxed_in": "r²SCAN", "before_relaxation": {"source": "a calculated one from the Materials Project", "space_group": "Pnma", "cell": {"a": 14.588, "b": 16.111, "c": 4.797}, "sites": [["K", "8d", 0.1341, 0.0477, 0.2354], ["B", "8d", 0.0097, 0.6693, 0.2615], ["Se", "4c", 0.167, 0.25, 0.7612], ["Se", "8d", 0.1132, 0.6411, 0.7608], ["O", "4c", 0.1903, 0.25, 0.4215], ["O", "4c", 0.4493, 0.25, 0.7443], ["O", "8d", 0.0144, 0.6288, 0.5442], ["O", "8d", 0.0572, 0.6081, 0.0712], ["O", "8d", 0.0902, 0.1649, 0.8151], ["O", "8d", 0.1748, 0.5557, 0.699]]}}, "notes_on_the_results": {"notes": ["Through its 4 O, B shares corners with 1 B (B–O–B 130°) and 3 Se. Through its 3 O, each Se shares corners with 2 B. That count leaves out K.", "The formation energy is relative to bcc K, α-rhombohedral B, trigonal Se and O₂ molecules.", "The relaxed crystal is itself among the listed phases, one from the Materials Project, and the Materials Project or the COD lists a sample in its space group.", "No moments survive from a start with parallel spins.", "The band gap is direct, at the zone-boundary point k = (0, 0, 0.5). The conduction bands are as low at the zone-boundary point k = (0, 0.5, 0.5), to within 0.01 eV. Here k is in the reciprocal axes of the conventional cell."]}, "run_times": {"relaxation_and_ground_state": ["The learned potential PET-MAD, first guess at the structure, which DFT may not use (68 atoms): 26 s on 4 vCPUs (AMD EPYC).", "r²SCAN single point, 2 runs (68 atoms): 34 s (40 k-points) and 42 s (12 k-points, spin-polarised) on 16 vCPUs (Intel Xeon).", "r²SCAN relaxation (68 atoms, 12 k-points, 9 steps): 88 s on 16 vCPUs (Intel Xeon).", "r²SCAN single point with band energies, 2 runs (68 atoms, 12 k-points): 37 s (bands at 8 k-points) and 47 s (bands at 20 k-points) on 16 vCPUs (Intel Xeon).", "Together these used 68 vCPU-minutes."]}}